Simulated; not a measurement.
{"formula": "Sc4MgCu2Ag", "space_group": "R-3m", "property": "relaxed structure and formation energy", "method": {"name": "r²SCAN", "program": "dft", "known_error": "On alloys and other crystals with few anions or none in our tests, it missed measured formation enthalpies by 0.05 eV per atom and volumes by 1.5% on average. Its competing phases and elements may have used any of our builds. Put on one zero, their energies agreed within 0.13 meV per atom in nine of ten, but about one magnetic run in fifty ended in another state."}, "notes": ["A learned potential took the relaxation's first steps, and DFT finished it. No distortion of lower symmetry was looked for, except any that an order of spins or orbitals brings, so the crystal may be unstable against one.", "The hull is built from a list of measured and predicted phases of these elements, in the same method. Most of those were relaxed by a learned potential and then loosely by DFT, which in a few left the potential's cell as it was.", "In our tests the cohesive energies of 22 transition metals missed by 0.4 eV per atom on average, and a compound carries its elements' errors in proportion.", "The states at the Fermi level are averaged over about 0.1 eV.", "A label such as Sc1 counts that element's sites, in the structure's order.", "The formation energy is relative to hcp Sc (ferromagnetic in r²SCAN, unlike the real metal; the moments lower that metal by about 40 meV per Sc atom), hcp Mg, fcc Cu and fcc Ag.", "Our list of phases has no other structure of this formula, so none was compared."], "structure": {"cell": {"a": 4.755, "c": 23.438}, "sites": [["Sc", "6c", 0, 0, 0.1278], ["Sc", "6c", 0, 0, 0.3791], ["Mg", "3a", 0, 0, 0], ["Cu", "6c", 0, 0, 0.2584], ["Ag", "3b", 0, 0, 0.5]], "relaxed_in": "r²SCAN", "before_relaxation": {"source": "a calculated one from the Alexandria database", "space_group": "R-3m", "cell": {"a": 4.78, "c": 23.578}, "sites": [["Sc", "6c", 0, 0, 0.1272], ["Sc", "6c", 0, 0, 0.3786], ["Mg", "3a", 0, 0, 0], ["Cu", "6c", 0, 0, 0.2585], ["Ag", "3b", 0, 0, 0.5]]}}, "values": {"formation_energy_eV_per_atom": -0.158, "energy_above_hull_meV_per_atom": 59, "cohesive_energy_eV_per_atom": 3.72, "band_gap_eV": 0.0, "states_at_fermi_level_per_eV_per_atom": 0.81, "unenhanced_sommerfeld_coefficient_mJ_per_K2_per_mol_of_atoms": 1.91, "density_g_per_cm3": 4.77, "volume_Å3_per_atom": 19.12, "magnetic_order": "none", "dimensions_of_bonding": 3, "is_polar": false, "nearest_neighbours_Å": {"Sc–Ag": 2.83, "Sc–Cu": 2.83, "Sc–Mg": 2.95}, "neighbours": {"Sc1": "3 Ag at 2.89 Å, 1 Mg at 3.00 Å, 4 Cu (3 at 3.01 and 1 at 3.06 Å) and 6 Sc (3 at 3.30 and 3 at 3.35 Å)", "Sc2": "4 Cu at 2.83 Å, 1 Ag at 2.83 Å, 3 Mg at 2.95 Å and 6 Sc (3 at 3.35 and 3 at 3.48 Å)", "Mg": "8 Sc (6 at 2.95 and 2 at 3.00 Å) and 6 Cu at 3.26 Å", "Cu": "8 Sc (4 at 2.83, 3 at 3.01 and 1 at 3.06 Å) and 3 Mg at 3.26 Å", "Ag": "8 Sc (2 at 2.83 and 6 at 2.89 Å) [cube]"}, "shortest_distances_of_other_pairs_Å": {"Cu–Ag": 3.49}, "lowest_mixture_of_other_formulas": [{"formula": "Sc2Cu", "space_group": "Pnma", "share_of_atoms": 0.55, "formation_energy_eV_per_atom": -0.205, "structure_is_by_analogy": true}, {"formula": "ScMgAg2", "space_group": "Fm-3m", "share_of_atoms": 0.233, "formation_energy_eV_per_atom": -0.263, "structure_is_from": "the Materials Project"}, {"formula": "Sc2MgCu2", "space_group": "P4/mbm", "share_of_atoms": 0.167, "formation_energy_eV_per_atom": -0.224, "structure_is_by_analogy": true}, {"formula": "ScMg4Ag", "space_group": "Cmmm", "share_of_atoms": 0.05, "formation_energy_eV_per_atom": -0.112, "structure_is_by_analogy": true}], "energy_above_that_mixture_meV_per_atom": 59}, "notes_on_the_results": {"notes": ["No lower state came from starting with parallel or opposed spins."]}, "run_times": {"relaxation_and_ground_state": ["The learned potential PET-MAD, first guess at the structure, which DFT may not use (8 atoms): 15 s on 4 vCPUs (AMD EPYC).", "r²SCAN single point, 16 runs: from 8 s (8 atoms, 242 k-points, light settings) to 38 s (16 atoms, 121 k-points, spin-polarised, light settings) on 4 vCPUs, summing to 6.0 min.", "r²SCAN relaxation (8 atoms, 256 k-points, 5 steps): 18 s on 4 vCPUs (Intel Xeon).", "r²SCAN single point with band energies (8 atoms, 256 k-points, bands at 154 k-points): 29 s on 4 vCPUs (AMD EPYC).", "Together these used 28 vCPU-minutes."]}}